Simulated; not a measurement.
{"formula": "FeTe2", "space_group": "Pnnm", "property": "relaxed structure and ground state", "method": {"name": "PBEsol", "program": "VASP 6.6.1", "in_general": "The crystal is relaxed with density functional theory in VASP, a plane-wave PAW code, using PBEsol, a GGA functional, with spin. DFT starts from a learned potential's guess (PET-MAD or PET-OMat) where that lies near the starting structure, and from the starting structure too where the guess goes far. A few collinear magnetic orders are tried wherever a moment survives, and the relaxation keeps the starting symmetry unless such an order lowers it. All this is at 0 K, for perfectly ordered crystals, without zero-point energy, spin–orbit coupling, a Hubbard U or long-range dispersion forces. VASP gives the energies, forces and stresses, and our own optimiser moves the atoms and the cell, with the stress corrected for the finite cutoff."}, "values": {"volume_Å3_per_atom": 20.37, "density_g_per_cm3": 8.45, "formation_energy_eV_per_atom": -0.245, "band_gap_eV": 0.0, "magnetic_order": "none"}, "structure": {"cell": {"a": 5.172, "b": 6.161, "c": 3.836}, "sites": [["Fe", "2a", 0, 0, 0], ["Te", "4g", 0.2283, 0.3604, 0]], "relaxed_in": "PBEsol", "starting_structure": "a calculated one from the Materials Project", "before_relaxation": {"space_group": "Pnnm", "cell": {"a": 5.244, "b": 6.243, "c": 3.874}, "sites": [["Fe", "2a", 0, 0, 0], ["Te", "4g", 0.2243, 0.3628, 0]]}}, "notes_on_the_results": {"notes": ["Relaxed FeTe₂: space group Pnnm, 6 atoms in the primitive cell, 20.37 Å³ per atom, 8.45 g/cm³", "Neighbours: Fe has 6 Te (2 at 2.52 and 4 at 2.53 Å) [FeTe₆ octahedron, angles 81 to 99°]. Te has 3 Fe (1 at 2.52 and 2 at 2.53 Å) and 1 Te at 2.92 Å. The shortest Fe–Fe distance is 3.84 Å.", "Formation energy: −0.245 eV per atom, from hcp Fe (space group P6_3/mmc, antiferromagnetic in PBEsol, unlike the real metal; PBEsol puts this form 36 meV per atom lower than bcc Fe) and trigonal Te (space group P3_121).", "Magnetism: no moments. No lower state came from starting with parallel or opposed spins.", "Band gap (PBEsol): none, or under 0.05 eV, as the valence and conduction bands touch or nearly do. They are at most 0.02 eV apart, and the search goes no further. The density of states at the Fermi level, averaged over about 0.1 eV, is 0.04 per eV per atom."]}, "run_times": {"this_calculation": ["The learned potential PET-OMat, first guess at the structure, which DFT may not use (6 atoms): 9 s on 4 vCPUs (AMD EPYC).", "VASP, PBEsol single point, 11 runs: from 13 s (6 atoms, 200 k-points, light settings) to 3.2 min (12 atoms, 105 k-points, spin-polarised, light settings) on 16 vCPUs, summing to 14 min.", "The learned potential PET-OMat, finite-difference Hessian to precondition DFT's relaxation, 2 runs (6 atoms): 9 to 10 s each on 4 vCPUs (Intel Xeon).", "VASP, PBEsol relaxation, 2 runs (6 atoms, 3 steps): 74 s (160 k-points) and 2.1 min (360 k-points) on 16 vCPUs.", "VASP, PBEsol single point with band energies (6 atoms, 200 k-points, bands at 787 k-points): 3.7 min on 16 vCPUs (Intel Xeon).", "Together these used 5.6 vCPU-hours."]}}